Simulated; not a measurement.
{"formula": "C26H20N2O4S4", "space_group": "P-1", "property": "relaxed structure and formation energy", "method": {"name": "r²SCAN+rVV10", "program": "dft", "known_error": "On molecular and organic crystals with hydrogen in our tests, none with a Hubbard U, it put 14 formation energies 0.1 eV per atom below their measured enthalpies, and made volumes 5% too small, on average. Its competing phases and elements may have used any of our builds. Put on one zero, their energies agreed within 0.13 meV per atom in nine of ten, but about one magnetic run in fifty ended in another state."}, "notes": ["DFT took every step of the relaxation. No distortion of lower symmetry was looked for, except any that an order of spins or orbitals brings, so the crystal may be unstable against one.", "The hull is built from a list of measured and predicted phases of these elements, in the same method. Most of those were relaxed by a learned potential and then loosely by DFT, which in a few left the potential's cell as it was.", "The formation energy leaves out zero-point energy, which matters with so much hydrogen.", "The cohesive energy is relative to free atoms, and not to free molecules.", "An organic compound can lie far above the hull and still keep, since its bonds change only over high barriers.", "The groups are judged by their atoms' distances, and leave out bonds to metals.", "A label such as C1 counts that element's sites, in the structure's order.", "The formation energy is relative to graphite, H₂ molecules, O₂ molecules, N₂ molecules and orthorhombic S₈.", "Our list of phases has no other structure of this formula, so none was compared."], "caution": "Some of these results are doubtful; see the notes after them.", "values": {"formation_energy_eV_per_atom": -0.123, "energy_above_hull_meV_per_atom": 207, "cohesive_energy_eV_per_atom": 5.13, "band_gap_eV": 1.22, "gap_is_direct": true, "least_direct_gap_eV": 1.22, "density_g_per_cm3": 1.58, "volume_Å3_per_atom": 10.37, "magnetic_order": "none", "covalent_groups_of_non_metals_per_formula_unit": {"C26H20N2O4S4": 1}, "dimensions_of_bonding": 0, "is_polar": false, "nearest_neighbours_Å": {"C–H": 1.08, "C–O": 1.21, "C–C": 1.37, "C–N": 1.4, "C–S": 1.69}, "neighbours": {"C1 and C6": "1 O at 1.21 to 1.22 Å, 1 N at 1.40 Å and 1 C at 1.46 to 1.49 Å", "C2, C5 and C13": "1 H at 1.08 Å and 2 C at 1.39 to 1.40 Å (C–C–C 111 to 114°)", "C3, C8, C11 and C12": "2 C at 1.37 to 1.46 Å (110 to 129° apart) and 1 S at 1.69 to 1.74 Å", "C4": "2 H at 1.09 Å (108° apart) and 2 C at 1.52 and 1.53 Å (C–C–C 110°)", "C7": "2 H at 1.09 Å (108° apart), 1 N at 1.45 Å and 1 C at 1.53 Å (N–C–C 113°)", "C9": "3 H at 1.09 Å and 1 C at 1.52 Å", "C10": "3 C (1 at 1.37, 1 at 1.40 and 1 at 1.49 Å)", "H1, H2, H3, H4, H5, H6, H7, H8, H9 and H10": "1 C at 1.08 to 1.09 Å", "O1 and O2": "1 C at 1.21 to 1.22 Å", "N": "3 C (2 at 1.40 and 1 at 1.45 Å)", "S1 and S2": "2 C at 1.69 to 1.74 Å (91 to 92° apart)"}, "lowest_mixture_of_other_formulas": [{"formula": "C", "share_of_atoms": 0.446}, {"formula": "H2O", "space_group": "R-3", "share_of_atoms": 0.214, "formation_energy_eV_per_atom": -1.067, "structure_is_from": "the Materials Project"}, {"formula": "(NH4)2S5", "space_group": "P2_1/c", "share_of_atoms": 0.201, "formation_energy_eV_per_atom": -0.3, "structure_is_from": "the Materials Project"}, {"formula": "CH4", "space_group": "I-43m", "share_of_atoms": 0.089, "formation_energy_eV_per_atom": -0.258, "structure_is_from": "the Materials Project"}, {"formula": "(NH4)2S", "space_group": "Fm-3m", "share_of_atoms": 0.049, "formation_energy_eV_per_atom": -0.377, "structure_is_from": "OQMD"}], "energy_above_that_mixture_meV_per_atom": 207}, "structure": {"cell": {"a": 4.848, "b": 5.418, "c": 22.508, "alpha": 83.82, "beta": 91.99, "gamma": 81.71}, "sites": [["C", "2i", -0.0661, 0.225, 0.2286], ["C", "2i", 0.0105, 0.2833, 0.5734], ["C", "2i", 0.0587, 0.471, 0.5299], ["C", "2i", 0.1148, 0.6925, 0.9305], ["C", "2i", 0.1649, 0.2786, 0.6274], ["C", "2i", 0.0707, 0.5811, 0.1783], ["C", "2i", 0.2758, 0.6362, 0.8752], ["C", "2i", 0.1419, 0.3137, 0.2662], ["C", "2i", 0.2935, 0.8086, 0.9736], ["C", "2i", 0.2248, 0.5259, 0.2377], ["C", "2i", 0.3344, 0.4642, 0.6261], ["C", "2i", 0.5181, 0.5126, 0.6732], ["C", "2i", 0.4186, 0.6285, 0.2711], ["H", "2i", 0.0756, 0.177, 0.0834], ["H", "2i", -0.0527, 0.481, 0.0485], ["H", "2i", 0.1347, 0.8459, 0.434], ["H", "2i", 0.1523, 0.1494, 0.6671], ["H", "2i", 0.2001, 0.8217, 1.0168], ["H", "2i", 0.4289, 0.4662, 0.8853], ["H", "2i", 0.3868, 0.7921, 0.8605], ["H", "2i", 0.5016, 0.699, 0.9817], ["H", "2i", 0.3194, 0.9977, 0.9546], ["H", "2i", 0.4886, 0.2064, 0.7432], ["O", "2i", 0.194, 0.9511, 0.7616], ["O", "2i", 0.081, 0.7494, 0.1388], ["N", "2i", 0.097, 0.6074, 0.824], ["S", "2i", 0.2997, 0.6435, 0.5571], ["S", "2i", 0.3008, 0.2312, 0.3352]], "relaxed_in": "r²SCAN+rVV10", "before_relaxation": {"source": "a measured one from the Crystallography Open Database", "space_group": "P-1", "cell": {"a": 5.265, "b": 5.473, "c": 22.49, "alpha": 87.9, "beta": 87.4, "gamma": 87.05}, "sites": [["C", "2i", 0.0024, 0.2277, 0.2363], ["C", "2i", 0.0029, 0.2774, 0.5676], ["C", "2i", 0.053, 0.4682, 0.5282], ["C", "2i", 0.0699, 0.7493, 0.9162], ["C", "2i", 0.1437, 0.2718, 0.6193], ["C", "2i", 0.1758, 0.5701, 0.1883], ["C", "2i", 0.1809, 0.6288, 0.8618], ["C", "2i", 0.2009, 0.3179, 0.273], ["C", "2i", 0.2692, 0.7773, 0.9624], ["C", "2i", 0.3012, 0.5209, 0.2464], ["C", "2i", 0.3056, 0.4571, 0.6205], ["C", "2i", 0.4781, 0.5063, 0.6674], ["C", "2i", 0.4864, 0.6248, 0.2792], ["H", "2i", 0.0039, 0.0905, 0.0949], ["H", "2i", 0.0654, 0.3475, 0.0663], ["H", "2i", 0.1143, 0.8385, 0.4394], ["H", "2i", 0.1277, 0.1531, 0.6497], ["H", "2i", 0.19, 0.8515, 0.997], ["H", "2i", 0.2434, 0.4644, 0.8729], ["H", "2i", 0.3255, 0.7186, 0.8466], ["H", "2i", 0.3434, 0.6191, 0.9734], ["H", "2i", 0.3997, 0.879, 0.9458], ["H", "2i", 0.4264, 0.2374, 0.733], ["O", "2i", 0.1334, 0.9437, 0.7547], ["O", "2i", 0.2102, 0.7283, 0.1504], ["N", "2i", 0.0023, 0.6139, 0.8139], ["S", "2i", 0.2811, 0.6438, 0.557], ["S", "2i", 0.328, 0.2432, 0.3401]]}}, "measured": ["The calculation began from the structure of COD 7116292 (Maini et al., Chemical communications (Cambridge, England), 2015, doi:10.1039/c4cc09177a)."], "notes_on_the_results": {"notes": ["The crystal's relaxation moved far from the starting structure.", "Its volume ends 10% smaller and its cell's a ends 8% shorter than in the measured structure from which it began. The calculation leaves out thermal and zero-point expansion.", "The strongest bonds, judged by their lengths, form separate C₂₆H₂₀O₄N₂S₄ groups, and the shortest contact between those is H–O at 2.15 Å. Between atoms other than H it is O–O at 3.13 Å.", "Started from a learned potential's guess instead, DFT ends with 50 of the 56 atoms over 0.15 Å from the places that are given, by up to 1.37 Å for H, in a cell that is strained by up to 9%. That is 45 meV higher for all 56 atoms together.", "No moments survive from a start with parallel spins.", "The band gap is direct, at the zone-boundary point k = (0.5, 0.5, 0.5). Here k is in the reciprocal axes of the conventional cell.", "In our tests on crystals of molecules, so narrow a gap in r²SCAN+rVV10 was typically 25 to 40% narrower than HSE06's, which may itself be too narrow."]}, "run_times": {"relaxation_and_ground_state": ["The learned potential PET-MAD, first guess at the structure, which DFT may not use (56 atoms): 35 s on 4 vCPUs (AMD EPYC).", "r²SCAN+rVV10 single point, 2 runs (56 atoms, 18 k-points, spin-polarised): 13 to 17 s each on 16 vCPUs (AMD EPYC).", "r²SCAN+rVV10 relaxation, 7 runs (56 atoms): from 10 s (16 k-points, 2 steps) to 36 s (25 k-points, 9 steps) on 16 vCPUs (AMD EPYC), summing to 2.8 min.", "r²SCAN+rVV10 single point with band energies, 2 runs (56 atoms, 25 k-points): 11 s (bands at 17 k-points) and 28 s (bands at 86 k-points) on 16 vCPUs (AMD EPYC).", "Together these used 66 vCPU-minutes."]}}